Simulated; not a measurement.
{"formula": "La4AuZn3", "space_group": "P4/mmm", "property": "plasma frequency and Fermi velocity", "method": {"name": "r²SCAN", "program": "The DFT code and BoltzTraP2 26.3.1", "known_error": "In our tests on 28 metals, its plasma frequencies missed the measured ones by 13% in the median and were mostly too high, most of all in the magnets Fe and FeSn, at 1.7 and 2.6 times the measured."}, "notes": ["BoltzTraP2 interpolated the bands from 637 irreducible k-points. The sums over the Fermi surface are at 300 K, without spin–orbit coupling. The plasma frequency is Drude's, unscreened. All electrons are taken to have one mean free path λ, which isn't calculated. Correlations that make electrons heavier are left out."], "structure": {"cell": {"a": 3.768, "c": 14.949}, "sites": [["La", "2g", 0, 0, 0.1255], ["La", "2g", 0, 0, 0.375], ["Au", "1c", 0.5, 0.5, 0], ["Zn", "1d", 0.5, 0.5, 0.5], ["Zn", "2h", 0.5, 0.5, 0.2535]], "relaxed_in": "r²SCAN", "starting_structure": "a calculated one from the Alexandria database"}, "values": {"plasma_frequency_eV": 3.84, "rms_fermi_velocity_1e5_m_per_s": 4.17, "resistivity_times_mean_free_path_1e-16_ohm_m2": 17.3, "lowest_plasma_frequency_eV": 2.82, "highest_plasma_frequency_eV": 4.26, "resistivity_times_mean_free_path_along_best_axis_1e-16_ohm_m2": 14.5, "resistivity_times_mean_free_path_along_worst_axis_1e-16_ohm_m2": 28.6}, "ground_state": {"method": "r²SCAN", "program": "dft", "energy_above_hull_meV_per_atom": 11, "magnetic_order": "none"}, "notes_on_the_results": {"notes": ["The plasma frequency is 4.26 eV in the ab plane and 2.82 along c, with a root mean square of 3.84. On their own k-mesh, these sums have 0.86 states per eV and atom at the Fermi level.", "The resistivity times λ is 14.5 × 10⁻¹⁶ Ω m² in the ab plane and 28.6 along c, with a harmonic mean of 17.3."]}, "run_times": {"this_property": ["r²SCAN single point with band energies (8 atoms, 256 k-points, bands at 45 k-points): 20 s on 4 vCPUs (AMD EPYC).", "r²SCAN single point with band energies, 6 runs (8 atoms, 256 k-points): from 10 s (bands at 110 k-points) to 19 s (bands at 320 k-points) on 16 vCPUs (AMD EPYC), summing to 92 s.", "BoltzTraP2, band interpolation and Boltzmann transport, 4 runs (8 atoms, 9 bands): from 6 s (45 irreducible k-points) to 9 s (637 irreducible k-points) on 4 vCPUs (AMD EPYC), summing to 27 s.", "Together these used 28 vCPU-minutes."]}}